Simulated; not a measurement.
{"formula": "Ba2Pt7Zn12", "space_group": "P-6", "property": "relaxed structure and formation energy", "method": {"name": "r²SCAN", "program": "our DFT code", "known_error": "On alloys and other crystals with few anions or none in our tests, it missed measured formation enthalpies by 0.05 eV per atom and volumes by 1.5% on average. Its competing phases and elements may have used any of our builds. Put on one zero, their energies agreed within 0.13 meV per atom in nine of ten, but about one magnetic run in fifty ended in another state."}, "notes": ["A learned potential took the relaxation's first steps, and DFT finished it. No distortion of lower symmetry was looked for, except any that an order of spins or orbitals brings, so the crystal may be unstable against one.", "The values with spin–orbit coupling rest on a further run, with no atom moved. All the others leave it out. In our tests on six compounds, our DFT code and VASP differed by 0.01 eV per atom on average in the coupling's effect on the formation energy.", "The hull is built from a list of measured and predicted phases of these elements, in the same method. Most of those were relaxed by a learned potential and then loosely by DFT, which in a few left the potential's cell as it was.", "In our tests the cohesive energies of 22 transition metals missed by 0.4 eV per atom on average, and a compound carries its elements' errors in proportion.", "The states at the Fermi level are averaged over about 0.1 eV.", "A label such as Ba1 counts that element's sites, in the structure's order.", "The formation energy is relative to bcc Ba, fcc Pt and hcp Zn.", "Our list of phases has no other structure of this formula, so none was compared."], "values": {"formation_energy_eV_per_atom": -0.568, "energy_above_hull_meV_per_atom": 34, "cohesive_energy_eV_per_atom": 3.5, "band_gap_eV": 0.0, "states_at_fermi_level_per_eV_per_atom": 0.33, "unenhanced_sommerfeld_coefficient_mJ_per_K2_per_mol_of_atoms": 0.78, "density_g_per_cm3": 10.94, "volume_Å3_per_atom": 17.53, "magnetic_order": "none", "formation_energy_with_spin_orbit_eV_per_atom": -0.541, "band_gap_with_spin_orbit_eV": 0.0, "states_at_fermi_level_with_spin_orbit_per_eV_per_atom": 0.33, "dimensions_of_bonding": 3, "is_polar": false, "nearest_neighbours_Å": {"Pt–Zn": 2.47, "Ba–Zn": 3.24, "Ba–Pt": 3.33}, "neighbours": {"Ba1": "6 Pt at 3.33 Å and 12 Zn (3 at 3.35, 3 at 3.40 and 6 at 3.50 Å)", "Ba2": "9 Zn (6 at 3.24 and 3 at 3.56 Å) and 6 Pt at 3.53 Å", "Pt1": "9 Zn (3 at 2.47 and 6 at 2.69 Å)", "Pt2": "8 Zn at 2.56 to 3.02 Å, 1 Pt at 3.09 Å and 2 Ba at 3.53 Å", "Pt3": "7 Zn at 2.55 to 2.73 Å and 2 Ba at 3.33 Å", "Zn1": "4 Pt (1 at 2.56, 2 at 2.58 and 1 at 2.75 Å), 3 Zn (1 at 2.70 and 2 at 2.88 Å) and 3 Ba (2 at 3.24 and 1 at 3.40 Å)", "Zn2": "5 Pt (4 at 2.47 to 2.65 and 1 at 3.02 Å), 7 Zn at 2.70 to 3.26 Å and 1 Ba at 3.35 Å", "Zn3": "4 Pt (1 at 2.64, 2 at 2.65 and 1 at 2.73 Å), 5 Zn (1 at 2.69, 2 at 2.88 and 2 at 2.95 Å) and 3 Ba (2 at 3.50 and 1 at 3.56 Å)", "Zn4": "5 Pt (3 at 2.63 and 2 at 2.69 Å) and 5 Zn (1 at 2.69, 2 at 2.83 and 2 at 2.87 Å)"}, "lowest_mixture_of_other_formulas": [{"formula": "BaPt4Zn9", "space_group": "I4/mcm", "share_of_atoms": 0.75, "formation_energy_eV_per_atom": -0.542, "structure_is_by_analogy": true}, {"formula": "BaPt3Zn2", "space_group": "P6/mmm", "share_of_atoms": 0.214, "formation_energy_eV_per_atom": -0.799, "structure_is_from": "Alexandria"}, {"formula": "BaPt2Zn3", "space_group": "Cmcm", "share_of_atoms": 0.036, "formation_energy_eV_per_atom": -0.664, "structure_is_from": "Alexandria"}], "energy_above_that_mixture_meV_per_atom": 34}, "structure": {"cell": {"a": 10.023, "c": 4.231}, "sites": [["Ba", "1a", 0, 0, 0], ["Ba", "1d", "1/3", "2/3", 0.5], ["Pt", "1e", "2/3", "1/3", 0], ["Pt", "3j", 0.0156, 0.4451, 0], ["Pt", "3k", 0.2595, 0.2527, 0.5], ["Zn", "3j", 0.1502, 0.7613, 0], ["Zn", "3j", 0.384, 0.2232, 0], ["Zn", "3k", 0.0136, 0.2846, 0.5], ["Zn", "3k", 0.5615, 0.4186, 0.5]], "relaxed_in": "r²SCAN", "before_relaxation": {"source": "a calculated one from the Alexandria database", "space_group": "P-6", "cell": {"a": 10.12, "c": 4.293}, "sites": [["Ba", "1a", 0, 0, 0], ["Ba", "1d", "1/3", "2/3", 0.5], ["Pt", "1e", "2/3", "1/3", 0], ["Pt", "3j", 0.0163, 0.4463, 0], ["Pt", "3k", 0.2586, 0.252, 0.5], ["Zn", "3j", 0.1503, 0.7602, 0], ["Zn", "3j", 0.3828, 0.2212, 0], ["Zn", "3k", 0.0132, 0.2836, 0.5], ["Zn", "3k", 0.5607, 0.4184, 0.5]]}}, "notes_on_the_results": {"notes": ["The relaxed crystal is itself among the listed phases, one from Alexandria.", "No lower state came from starting with parallel spins."]}, "run_times": {"relaxation_and_ground_state": ["The learned potential PET-MAD, first guess at the structure, which DFT may not use (21 atoms): 17 s on 4 vCPUs (AMD EPYC).", "Our DFT code, r²SCAN single point, 2 runs (21 atoms): 33 s (144 k-points, light settings) and 61 s (54 k-points, spin-polarised) on 4 vCPUs (Intel Xeon).", "Our DFT code, r²SCAN single point, 3 runs (21 atoms): from 20 s (144 k-points, spin-polarised, light settings) to 42 s (300 k-points) on 16 vCPUs (Intel Xeon), summing to 91 s.", "Our DFT code, r²SCAN relaxation (21 atoms, 144 k-points, 5 steps): 22 s on 16 vCPUs (Intel Xeon).", "Our DFT code, r²SCAN single point with band energies (21 atoms, 144 k-points, bands at 109 k-points): 65 s on 16 vCPUs (Intel Xeon).", "Our DFT code, r²SCAN single point with density of states (21 atoms, 63 k-points, 504-point k-mesh for the density of states): 17 s on 16 vCPUs (AMD EPYC).", "Our DFT code, r²SCAN+SOC single point with density of states (21 atoms, 63 k-points, 504-point k-mesh for the density of states): 2.1 min on 16 vCPUs (Intel Xeon).", "Together these used 94 vCPU-minutes."]}}